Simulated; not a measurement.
{"formula": "Na2Sr3NpO6", "space_group": "C2/m", "property": "refractive index and optical absorption", "method": {"name": "r²SCAN by independent particles, moved to HSE06's gap, without excitons, local fields, phonons or spin–orbit coupling", "program": "dft", "known_error": "We have no test on magnets, and in our tests on 54 other crystals with direct gaps over 1.2 eV, it missed the refractive index measured below the gap by 3% on average."}, "notes": ["Spin–orbit coupling, which is left out, splits a partly filled f shell, and may change the gap and this spectrum markedly.", "The onsets share the error of HSE06's gap. We have no test on such magnets, and in our tests on four magnetic dioxides of actinides HSE06 missed the measured gap by 0.3 eV on average.", "The remaining notes are on the crystal's structure and ground state.", "A partly filled 5f shell has several states in r²SCAN, and a calculation can end in one that is up to 0.1 eV per atom above the lowest, with another gap and another ranking of the magnetic orders.", "The ground state's moments on neptunium are the spins alone, without the orbital moments that spin–orbit coupling brings. The real moments on neptunium, and their order, may be quite different, or they may vanish.", "r²SCAN puts the filled 5f levels of neptunium too high and the empty ones too low, so the real gap may be much wider than r²SCAN's, as it was by 1.5 to 2 eV in our tests of three dioxides.", "r²SCAN can choose the wrong magnetic order, or give one to a crystal that really has none."], "caution": "Some of these results are doubtful; see the notes after them.", "structure": {"cell": {"a": 6.147, "b": 10.617, "c": 6.07, "beta": 109.42}, "sites": [["Na", "4g", 0, 0.1657, 0], ["Sr", "2c", 0, 0, 0.5], ["Sr", "4h", 0, 0.3257, 0.5], ["Np", "2b", 0, 0.5, 0], ["O", "4i", 0.2829, 0, 0.2396], ["O", "8j", 0.2309, 0.3492, 0.2396]], "relaxed_in": "r²SCAN", "starting_structure": "a calculated one from the Alexandria database"}, "values": {"refractive_index_at_long_wavelengths": 1.81, "electronic_permittivity": 3.28, "refractive_index_at_589_nm": 1.84, "refractive_index_at_589_nm_by_polarisation": {"along b": 1.82, "at 3° from a": 1.83, "nearly perpendicular to the ab plane": 1.87}, "birefringence_at_long_wavelengths": 0.041, "birefringence_at_589_nm": 0.047, "abbe_number": 39, "onset_of_direct_absorption_at_1_per_μm_eV": 3.93, "onset_above_band_gap_eV": 0.19, "onset_of_direct_absorption_at_10_per_μm_eV": 6.07, "direct_absorption_at_589_nm_per_μm": 0, "efficiency_of_an_ideal_solar_cell_0.5_μm_thick_by_direct_absorption_percent": 0.1}, "ground_state": {"method": "r²SCAN", "program": "dft", "energy_above_hull_meV_per_atom": 22, "magnetic_order": "antiferromagnetic"}, "notes_on_the_results": {"notes": ["Every transition is moved up by 2.08 eV, which makes the least direct gap 3.76 eV, as in HSE06. That is also its band gap, to within 0.02 eV.", "The transition across r²SCAN's least direct gap is forbidden or nearly so: its Kane energy 2|p|²/m is under 0.01 eV. No transition at that point up to 3.0 eV higher has a mean Kane energy of 1 eV.", "The polarisations' onsets lie close together: their spread, from where one reaches 1 per μm to where all do, is 0.03 eV.", "Up to 11 eV, the mean ε₂, smoothed by 0.1 eV, has peaks of 0.52 at 4.9 eV and 4.1 at 7.9 eV.", "The shift exceeds the gap that it corrects, so the strength of the absorption near the edge is uncertain. Where that absorption is strong, the index is uncertain too, even at long wavelengths. In a magnet one shift for all transitions is crude, and those within an ion's own shell, which colour many such crystals, are missing. With Np, spin–orbit coupling could lower the edge by anything from almost nothing to about 1.2 eV, and no value from this spectrum is corrected for that. If p, d or f levels of Np form a band edge, spin–orbit coupling mixes them, which can brighten a weak or forbidden transition, though not one that parity forbids. r²SCAN misplaces the f levels of Np, so the transitions from or to them are unreliable."]}, "run_times": {"this_property": ["HSE06 single point with band energies, 2 runs (24 atoms, 24 k-points, bands at 3 k-points, spin-polarised): 7.8 to 10 min each on 16 vCPUs (Intel Xeon).", "PBEsol+U single point, 2 runs (24 atoms, 9 k-points, spin-polarised): 9 to 33 s each on 4 vCPUs (AMD EPYC).", "PBEsol+U search for the lowest filling of the orbitals (24 atoms, 9 k-points, spin-polarised, light settings): 2.2 min on 4 vCPUs (AMD EPYC).", "r²SCAN single point with independent-particle optics, 2 runs (24 atoms, 108 k-points, spin-polarised): 3.0 min (1 k-point for the optics, 90 empty bands) and 26 min (132 empty bands, k·p interpolation between the k-points) on 16 vCPUs (Intel Xeon).", "Together these used 13 vCPU-hours."]}}